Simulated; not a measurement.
{"property": "capture of carriers at a defect's level", "host": "orthorhombic Si₂N₂O", "formula": "Si2N2O", "space_group": "Cmc2_1", "defect": "a vacancy of N", "symbol": "v_N", "level": "(0/-1)", "series": ["Capture at the levels of v_N in orthorhombic Si₂N₂O", "Capture at the (0/-1) level of v_N in orthorhombic Si₂N₂O, alone and with a neighbouring defect", "Capture at the (0/-1) level of defects on a site of N in orthorhombic Si₂N₂O", "Capture at the (0/-1) level of a vacancy on an anion's site, in several hosts"], "method": "Every value is calculated by DFT, and not measured, in our plane-wave PAW DFT code. Each is under its method's name: the screened hybrid HSE06; DD-r²SCAN, which is r²SCAN with a share of 1/ε∞ = 0.311 of unscreened exact exchange; the middle-range hybrid HISS; or plain r²SCAN, whose gap is too narrow. The cell has 160 sites, on r²SCAN's lattice, with one mean-value k-point and smooth cutoffs centred on 510 eV (HSE06 and HISS) and 540 eV (DD-r²SCAN and r²SCAN). Each charge's start came from a search of many sites, shapes and spins in r²SCAN and HSE06, on an earlier build. HSE06 relaxed those starts. To find two states that a downhill path joins, one charge's structure is then given the other charge and relaxed. Each method relaxed both states at those spins, and followed each along the line through the minima, with closed shells kept unpolarised. Lower electronic states were searched for at both minima's structures, and not at the other points. The points take a looser SCF tolerance than the default, which moved a test's energy by under 0.2 meV. Where the carrier leaves its orbital on the defect, the difference of the two curves is extended as a straight line. Levels have Kumagai and Oba's correction (Phys. Rev. B 89, 195205), and count from that method's own band edges. The ions beyond the cell are added, as a second vibration that a point charge displaces, to the relaxation energies, Huang–Rhys factors, light, barriers and cross-sections. Cross-sections follow Alkauskas, Yan and Van de Walle (Phys. Rev. B 90, 075202), on each method's anharmonic curves. All take HSE06's electron–phonon coupling with the bands within 26 meV of the edge, uncorrected for the cell's charge, and a point charge's Sommerfeld factor at HSE06's harmonic mean mass. That analysis is by our own code. There is no spin–orbit coupling, dispersion term, vibrational entropy or narrowing of the gap by vibrations.", "lab_check": {"result": "This kind missed most of the marks that were set before it was compared with measurements. Only its levels passed. The figures are HSE06's, mostly for Si, Ge and GaN, and no gate oxide or silicon nitride was checked.", "levels": "Passed in HSE06 and DD-r²SCAN, and missed in the other two. 55 of 57 were found, and missed by 0.13 eV on average (10% of the gap), and by up to 0.67. DD-r²SCAN's missed by 0.13, HISS's by 0.18 and r²SCAN's by 0.28. Differences within a host missed by 0.14 eV, which is 90% of their mean size, though those over 0.2 eV had the right sign in 93% of pairs. The only three in oxides (Ga₂O₃ and ZnO) were all about 0.4 eV too shallow (34 to 71% of their depth). HSE06's gaps of GaN and AlN are 8% too narrow, and the other hybrids' 5 to 16% too wide. Oxides' gaps may be further off.", "relaxation_energies": "Missed. 20 were too large by 0.17 eV on average (53% of the measured mean), as an offset and not a factor, and the other hybrids' were larger still. In GaN about 0.07 eV of that comes from how the measured ones are defined. Changes within a host were good to 28%, and those over 0.1 eV had the right sign in 96% of pairs. Ten phonon energies were 37% too low, largely as they leave out the ions beyond the cell.", "light": "Missed. All 16 energies were too low, by 0.45 eV on average (17%; DD-r²SCAN's missed by 12% and HISS's by 11%) and by up to 1.3 in ZnO, though changes over 0.2 eV within a host all had the right sign. Ten widths in GaN were within 11% on average, but their order was unreliable.", "cross_sections": "Missed badly. 30 of 44 got a value. The 16 that release under three times their relaxation energy were off by a median factor of 10, and by up to 10⁵. The other 14 were off by a median factor of about 6,000, and by up to 10¹⁰ or more, nearly all too low, as were all 7 at attractive centres.", "barriers": "Missed. The cross-sections' own had a value for only 11, which missed by 0.02 eV on average, or as much as their size. Of the 16 classical barriers on the curves, 8 were under 0.1 eV, and the rest were 0.12 to 2.3 eV. So a high barrier or a small cross-section here doesn't show that the real capture is slow."}, "known_error": "A random sample, of 69 levels of 25 defects, was repeated in HSE06 in a cell about twice as large, at one k-point. In gaps over 2 eV the levels moved by 0.3% of the gap on average, the relaxation energies by 1.5% of their mean and the barriers by 5% of theirs. In narrower gaps those were 1.3%, 7% and 27%, the last mostly in a few cases. Cross-sections typically moved under twofold, but at worst by over 10⁵ (in Ge). By the later, fuller set of those repeats, about one in nine distances between the minima, and one in seven Huang–Rhys factors, moved by 10% or more. Searching 26 crossings in all coordinates changed their barriers by about 20% of their mean, and lowered 5 by over 0.1 eV. In a small cell, VASP's HSE06 repeated 172 sums of the two relaxation energies to 0.3% of their mean in the wider gaps, and to 0.5% in the narrower. In one more it ended in another electronic state, and was 55% higher. A barrier that rests on an extended curve is rough. Searching 61 defects again, with three times the random moves, found a lower state at 7 of their 183 stable charges (4%).", "definitions": "Q is the mass-weighted distance along the straight line from the higher charge's minimum (x = 0) to the lower's (x = 1). A charge's relaxation energy is its energy at the other's structure above its own minimum. Its phonon energy is from the cell's curvature along Q about that minimum, and its Huang–Rhys factor counts the phonons in its relaxation. A barrier on the curves is the least classical energy at which the two states meet, with the carrier at its band's edge. Tunnelling or a crossing off the line can make a real activation energy far lower, and a repulsive centre's field adds to it. Marcus's is (released − λ)²/4λ, for the mean relaxation energy λ, where the two are within twofold. A capture is inverted if it releases more than the final charge's relaxation energy. Light's energies are vertical ones, between the level and that band's edge. They're given where they lie in the gap and both charges keep the carrier on the defect, and don't show that it glows. A width is at half height, for a Gaussian. It takes one vibration along the line for all those in the cell, and so is narrower than they would give wherever soft and stiff ones both take part. A cross-section is for direct capture by many phonons alone, into one final structure, and is the coefficient over √(3kT/m), with the density-of-states mass. It leaves out capture through excited or hydrogen-like states, other vibrations, Auger capture and light, so a real one can be far larger. The carrier is taken to be in its band, though many oxides trap holes by themselves. A host's atom between the sites, with an empty site beside it, has sometimes just swung aside by about 1 Å, with its bonds whole. A small v is a vacancy.", "notes_with_values_in_HSE06_unless_they_name_another_method": ["Some of these results are doubtful; see the notes after them."], "band_gap_eV": {"HSE06": 6.6, "DD-r²SCAN": 8.05, "HISS": 7.43, "r²SCAN": 5.63}, "level_above_valence_band_eV": {"HSE06": 3.58, "DD-r²SCAN": 4.62, "HISS": 4.2, "r²SCAN": 3.02}, "distance_between_the_minima_u½Å": {"HSE06": 1.98, "DD-r²SCAN": 2.12, "HISS": 2.1, "r²SCAN": 2.03}, "longest_move_of_an_atom_Å": {"HSE06": 0.22, "DD-r²SCAN": 0.25, "HISS": 0.25, "r²SCAN": 0.23}, "part_of_each_relaxation_energy_from_ions_beyond_the_cell_eV": 0.24, "states": [{"charge": 0, "net_spin_μB": 1, "structure_in_HSE06": "A 3-fold site of N is empty.", "relaxation_energy_eV": {"HSE06": 1.21, "DD-r²SCAN": 1.32, "HISS": 1.32, "r²SCAN": 1.19}, "phonon_energy_meV": {"HSE06": 44, "DD-r²SCAN": 43, "HISS": 43, "r²SCAN": 43}, "Huang_Rhys_factor": {"HSE06": 24.0, "DD-r²SCAN": 27.0, "HISS": 27.0, "r²SCAN": 24.0}}, {"charge": -1, "net_spin_μB": 0, "structure_in_HSE06": "A 3-fold site of N is empty. Of the host's other atoms, these have drawn together: Si–Si from 2.94 to 2.47 Å and Si–Si from 2.96 to 2.46 Å.", "relaxation_energy_eV": {"HSE06": 1.29, "DD-r²SCAN": 1.41, "HISS": 1.42, "r²SCAN": 1.27}, "phonon_energy_meV": {"HSE06": 51, "DD-r²SCAN": 51, "HISS": 52, "r²SCAN": 49}, "Huang_Rhys_factor": {"HSE06": 23.0, "DD-r²SCAN": 25.0, "HISS": 24.0, "r²SCAN": 23.0}}], "electron_capture": {"reaction": "v_N(0) + e⁻ → v_N(-1)", "centre": "neutral", "energy_released_eV": {"HSE06": 3.02, "DD-r²SCAN": 3.42, "HISS": 3.23, "r²SCAN": 2.61}, "Marcus's_barrier_eV": {"HSE06": 0.63, "DD-r²SCAN": 0.77, "HISS": 0.63, "r²SCAN": 0.38}, "emitted_light_eV": {"HSE06": 1.73, "DD-r²SCAN": 2.01, "HISS": 1.81, "r²SCAN": 1.33}, "its_width_at_0_K_eV": {"HSE06": 0.65, "DD-r²SCAN": 0.66, "HISS": 0.67, "r²SCAN": 0.64}, "absorbed_light_that_frees_the_carrier_eV": {"HSE06": 4.23, "DD-r²SCAN": 4.74, "HISS": 4.55, "r²SCAN": 3.8}, "direct_multiphonon_cross_section_at_300_K_cm²": {"HSE06": 3.8e-20, "DD-r²SCAN": 1.3e-21, "HISS": 1.8e-20, "r²SCAN": 2.6e-18}, "its_range_among_the_hybrids_in_decades": 1.5, "in_HSE06": {"coupling_eV_per_u½Å": 0.025, "coupling_taken_at": "v_N(-1)", "Sommerfeld_factor_at_300_K": 1.0, "coefficient_at_300_K_cm³_per_s": 6.6e-13, "cross_section_cm²": {"150 K": 1.6e-20, "450 K": 1.3e-19}, "its_activation_energy_near_300_K_eV": 0.06}}, "hole_capture": {"reaction": "v_N(-1) + h⁺ → v_N(0)", "centre": "attractive", "energy_released_eV": {"HSE06": 3.58, "DD-r²SCAN": 4.62, "HISS": 4.2, "r²SCAN": 3.02}, "barrier_rests_on_an_extended_curve_in": "DD-r²SCAN", "barrier_on_the_curves_eV": {"DD-r²SCAN": "over 2.5", "HISS": "not found, as too few points count"}, "Marcus's_barrier_eV": {"HSE06": 1.09, "DD-r²SCAN": 1.94, "HISS": 1.46, "r²SCAN": 0.65}, "emitted_light_eV": {"HSE06": 2.37, "DD-r²SCAN": 3.31, "HISS": 2.88, "r²SCAN": 1.83}, "its_width_at_0_K_eV": {"HSE06": 0.64, "DD-r²SCAN": 0.66, "HISS": 0.66, "r²SCAN": 0.63}, "absorbed_light_that_frees_the_carrier_eV": {"HSE06": 4.87, "DD-r²SCAN": 6.04, "HISS": 5.62, "r²SCAN": 4.3}, "doubts_on_the_cross_section": "An attractive centre often captures much faster through its hydrogen-like states.", "direct_multiphonon_cross_section_at_300_K_cm²": {"HSE06": 4.9e-22, "DD-r²SCAN": "under 1e-24", "r²SCAN": 5.7e-19}, "in_HSE06": {"coupling_eV_per_u½Å": 0.03, "coupling_taken_at": "v_N(0)", "Sommerfeld_factor_at_300_K": 41.0, "coefficient_at_300_K_cm³_per_s": 3.8e-15, "cross_section_cm²": {"150 K": 2.9e-22, "450 K": 1.8e-21}, "its_activation_energy_near_300_K_eV": 0.06}}, "agreement_between_methods": {"the_level_lies": {"in the gap's upper half": "HSE06, DD-r²SCAN, HISS and r²SCAN"}, "the_lower_barrier_on_the_curves_is": {"the electron's": "HSE06, DD-r²SCAN and r²SCAN"}, "the_electron's_capture_is": {"inverted": "HSE06, DD-r²SCAN, HISS and r²SCAN"}, "the_hole's_capture_is": {"inverted": "HSE06, DD-r²SCAN, HISS and r²SCAN"}, "range_of_λ_among_the_hybrids_as_percent_of_its_mean": 9}, "atoms_in_HSE06": {"orbital_that_takes_the_carrier": "By Löwdin's projections at x = 0.5 and one k-point, which can make like atoms differ, it has 34% on Si3 (mostly p), 20% on Si2 (mostly p), 12% on Si1 (mostly p) and 5% on O2 (mostly p), and 1% on the half of the atoms that is furthest from the defect.", "bonds_and_near_distances_that_change_most_Å_from_0_to_-1": ["Si3–Si1 2.769 → 2.465", "N3–Si1 1.773 → 1.925", "Si1–Si2 2.569 → 2.457", "Si3–N2 1.742 → 1.813", "N1–Si1 1.775 → 1.833", "Si3–Si2 3.218 → 3.262", "O1–Si1 1.646 → 1.680"], "shortest_distances_between_a_vacancy's_neighbours_Å": ["Si–Si 2.57 → 2.46 (2.96 in the perfect crystal)", "Si–Si 2.77 → 2.47 (2.94 in the perfect crystal)", "Si–Si 3.22 → 3.26 (3.04 in the perfect crystal)"], "columns": "atom | place at x = 0, in Å from the defect's middle | move to x = 1, in Å | moments at x = 0 and 1, in μB | Bader charges likewise", "nearest_atoms": ["Si1 | 0.23 0.17 1.41 | 0.03 -0.09 -0.20 | 0.14 0.00 | 2.40 2.50", "Si2 | -0.91 1.28 -0.60 | 0.00 0.03 0.04 | 0.16 0.00 | 2.44 2.12", "Si3 | 0.47 -1.62 -0.68 | 0.08 0.01 0.12 | 0.34 0.00 | 2.43 1.93", "O1 | 1.84 0.45 1.63 | 0.00 0.03 0.00 | 0.01 0.00 | -1.69 -1.69", "N1 | -0.10 -1.30 2.35 | -0.03 0.00 0.00 | 0.02 0.00 | -2.38 -2.37", "N2 | 0.00 -1.38 -2.34 | 0.01 0.01 0.07 | 0.03 0.00 | -2.38 -2.37", "N3 | -0.56 1.42 2.39 | 0.01 -0.02 -0.04 | 0.03 0.00 | -2.37 -2.34", "O2 | 2.04 -2.00 -0.58 | 0.06 -0.17 -0.09 | 0.06 0.00 | -1.69 -1.70", "N4 | -0.61 2.86 0.03 | -0.07 0.07 -0.01 | 0.05 0.00 | -2.38 -2.40"]}, "curves_in_HSE06": {"columns": "x | Q in u½Å | the cell's energy in eV above its own minimum, of v_N(0) | of v_N(-1). Brackets mark a point that the curve leaves out, as one charge's electrons are changing their state there or before it, and a dash one that wasn't obtained.", "points": ["-1.74 | -3.45 | 2.641 | –", "-1.28 | -2.55 | 1.409 | (4.259)", "-0.83 | -1.64 | 0.591 | 3.012", "-0.39 | -0.77 | 0.133 | 1.890", "0.00 | 0.00 | 0.000 | 1.045", "0.25 | 0.50 | 0.058 | 0.610", "0.50 | 0.99 | 0.234 | 0.281", "0.75 | 1.49 | 0.536 | 0.073", "1.00 | 1.98 | 0.968 | 0.000", "1.35 | 2.68 | 1.801 | 0.154", "1.68 | 3.34 | 2.859 | 0.616", "2.02 | 4.00 | 4.170 | 1.416", "2.35 | 4.67 | (5.739) | 2.617"]}, "host_crystal": {"primitive_cell_Å": ["0.0000 0.0000 4.8559", "4.4423 2.7505 0.0000", "-4.4423 2.7505 0.0000"], "supercell_matrix": [[-2, 2, 1], [-2, -2, -1], [0, -2, 1]], "nearest_image_Å": 13.5, "means_over_directions_in_r²SCAN": {"optical_permittivity": 3.21, "static_permittivity": 5.98, "mean_longitudinal_optical_phonon_meV": 130}, "masses_of_one_band_and_valley_in_HSE06": {"electron": {"density_of_states": 0.46, "harmonic_mean": 0.46}, "hole": {"density_of_states": 2.3, "harmonic_mean": 2.3}}}, "notes_on_the_results": {"notes_with_values_in_HSE06_unless_they_name_another_method": ["The search for starts, in HSE06 or r²SCAN, met a state well under its own lowest v_N(0), at this charge or another, in which the host had rearranged further or another defect had formed. That state wasn't taken as a start."]}, "run_times": ["HSE06 relaxation and search for lower electronic states in our DFT code, 3 runs (159 atoms): 20 to 23 s each on one H100.", "HSE06 in our DFT code: both charges' relaxations, the points of both curves, and the searches for lower electronic states (159 atoms): 128 s on one H100.", "HSE06 relaxation of the perfect supercell, and band edges in the primitive cell, in our DFT code (160 atoms): 15 s on one H200.", "HSE06 electron–phonon couplings with the band edges in our DFT code (159 atoms): 114 s on one H100.", "DD-r²SCAN in our DFT code: both charges' relaxations, the points of both curves, and the searches for lower electronic states (159 atoms): 263 s on one H100.", "DD-r²SCAN relaxation of the perfect supercell, and band edges in the primitive cell, in our DFT code (160 atoms): 26 s on one H200.", "HISS in our DFT code: both charges' relaxations, the points of both curves, and the searches for lower electronic states (159 atoms): 171 s on one H100.", "HISS relaxation of the perfect supercell, and band edges in the primitive cell, in our DFT code (160 atoms): 36 s on one H200.", "r²SCAN in our DFT code: both charges' relaxations, the points of both curves, and the searches for lower electronic states (159 atoms): 658 s on 32 vCPUs (AMD EPYC 9755).", "r²SCAN relaxation of the perfect supercell, and band edges in the primitive cell, in our DFT code (160 atoms): 18 s on 32 vCPUs (AMD EPYC)."]}